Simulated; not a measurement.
{"material": "amorphous Si₀.₇Al₀.₃O₁.₅₉N₀.₁₈ on 4H-SiC", "family": "amorphous insulators on GaN and silicon carbide", "design": {"channel": "4H-SiC", "host": "Si", "guest": "Al", "share": 0.3, "nitrogen": 0.1}, "what": "one cell of amorphous Si₀.₇Al₀.₃O₁.₅₉N₀.₁₈", "formula": "Al13N7O69Si30", "method": "Quenched from the melt with the learned potential PET-MAD, which also gave the vibrations, and relaxed with its cell in r²SCAN (our DFT code). The gap with vibrations is from one snapshot, so its difference from the gap at rest is noisy. A gap is at Γ. It passes over one filled level for every 20 anions, and up to as many empty ones that are spread over fewer than ten atoms. The optical permittivity is from r²SCAN in VASP.", "check_against_measurements": {"summary": "Barriers for holes were compared with 18 photoemission values from three groups, mostly of simple oxides on GaN. A change of insulator within one group's values was 0.63 eV off, against 1.03 eV for predicting no change, but among the metal oxides alone it was hardly better than predicting no change. Barriers for electrons failed the same check (1.6 eV off, no better than no change), and oxynitrides, the interface's own dipole and the other properties are unchecked.", "properties": {"barrier for holes": {"bar": "missed, with an error in a change of 0.63 eV, where 0.5 was allowed and predicting no change gives 1.03", "least_change_taken_as_resolved": "0.65 eV"}}, "failed": {"barrier for electrons": "an error in a change of 1.63 eV, against a bar of 0.50 and 1.60 for predicting no change"}}, "known_limit": "Against 12 measured cases on GaN and SiC, ten of this method's conduction edges were within about 0.8 eV, as often high as low. MgO's was about 3 eV too low, and that of an oxide of Al and Ti 1.5 eV too high. So a change in the barrier for electrons between insulators was no better than predicting none.", "caveats": ["By our own rule, a cell is partly crystallised if its cations' strongest Bragg peak is over half a perfect crystal's. Glassy ones have 0.15 to 0.4 of it, and some lie between.", "The hybrid's gaps of these glasses can miss those of real films by about 2 eV either way. Silica's is 9.9 eV against a measured 8.9 (Afanas'ev and Stesmans, 2000), and MgO's barriers on GaN are 2.3 eV for holes and 0.1 for electrons, against a measured 1.2 and 2.8 (Supardan and colleagues, 2019)."], "quench_ps": 13.8, "partly_crystallised": false, "density_g_cm3": 2.407, "optical_permittivity_zz": 2.364, "gap_ev": {"r2scan": 4.54, "hse06": 5.515, "dielectric_dependent_pbe0": 7.922, "dielectric_dependent_pbe0_with_vibrations": 7.698}, "cations": {"Al": {"anions_around": 4.0, "median_bond_angstrom": 1.813}, "Si": {"anions_around": 4.0, "median_bond_angstrom": 1.62}}, "largest_force_left_ev_angstrom": 0.045, "structure_from_learned_potential": {"lattice_angstrom": [[11.873, 0.0, 0.0], [0.0, 11.873, 0.0], [0.0, 0.0, 11.873]], "sites_fractional": [["Al", 0.889, 0.4019, 0.0387], ["N", 0.304, 0.0342, 0.4293], ["Al", 0.5202, 0.646, 0.1116], ["O", 0.2446, 0.3243, 0.74], ["O", 0.989, 0.7451, 0.5938], ["O", 0.3971, 0.7764, 0.6845], ["O", 0.9036, 0.4557, 0.9048], ["Si", 0.6573, 0.9224, 0.6022], ["O", 0.2796, 0.6072, 0.415], ["Al", 0.466, 0.0002, 0.4147], ["O", 0.3089, 0.4366, 0.9106], ["O", 0.9387, 0.5378, 0.5168], ["O", 0.3349, 0.2194, 0.9296], ["N", 0.3916, 0.6623, 0.199], ["Si", 0.4772, 0.1681, 0.2193], ["O", 0.3073, 0.2482, 0.5482], ["O", 0.5132, 0.0912, 0.9553], ["O", 0.2706, 0.6133, 0.0195], ["O", 0.0304, 0.9503, 0.6564], ["O", 0.7007, 0.7139, 0.8686], ["O", 0.0161, 0.5186, 0.7201], ["O", 0.5759, 0.314, 0.9722], ["O", 0.6016, 0.8021, 0.6271], ["O", 0.0684, 0.6672, 0.4087], ["O", 0.6206, 0.7181, 0.179], ["Al", 0.8703, 0.1188, 0.0384], ["Si", 0.0242, 0.5887, 0.1462], ["O", 0.9156, 0.0633, 0.1676], ["Al", 0.0758, 0.3286, 0.4178], ["Si", 0.8253, 0.7581, 0.893], ["Si", 0.2863, 0.7461, 0.7551], ["O", 0.9179, 0.9592, 0.3783], ["Si", 0.0848, 0.2437, 0.0381], ["O", 0.1923, 0.2444, 0.3701], ["O", 0.5966, 0.1618, 0.1471], ["O", 0.9433, 0.2564, 0.0409], ["Si", 0.2518, 0.3574, 0.6099], ["Si", 0.232, 0.8941, 0.9562], ["O", 0.1179, 0.4523, 0.3515], ["O", 0.8359, 0.8737, 0.8267], ["O", 0.8351, 0.7885, 0.0284], ["Si", 0.2825, 0.5899, 0.1513], ["Al", 0.606, 0.2004, 0.8902], ["O", 0.1008, 0.1118, 0.0045], ["Si", 0.9561, 0.6712, 0.4845], ["O", 0.0996, 0.1125, 0.7752], ["N", 0.491, 0.8713, 0.338], ["O", 0.7516, 0.398, 0.0835], ["Si", 0.051, 0.0836, 0.6493], ["O", 0.646, 0.5111, 0.9239], ["Al", 0.6108, 0.8513, 0.2328], ["O", 0.5075, 0.1136, 0.3378], ["O", 0.7428, 0.205, 0.5467], ["O", 0.8925, 0.3549, 0.6296], ["Al", 0.7879, 0.0073, 0.8407], ["Si", 0.0862, 0.8392, 0.6029], ["Si", 0.2412, 0.5548, 0.9019], ["Si", 0.9271, 0.76, 0.1221], ["Si", 0.6156, 0.0603, 0.0574], ["Si", 0.1986, 0.9458, 0.3817], ["N", 0.1539, 0.628, 0.215], ["O", 0.3257, 0.4633, 0.5712], ["Si", 0.5069, 0.7046, 0.6494], ["Si", 0.3785, 0.1068, 0.9947], ["Al", 0.6454, 0.1365, 0.6315], ["O", 0.5024, 0.6671, 0.9669], ["O", 0.763, 0.908, 0.5219], ["O", 0.7032, 0.0082, 0.7073], ["O", 0.7374, 0.8801, 0.2974], ["O", 0.2423, 0.8392, 0.3006], ["O", 0.2295, 0.8499, 0.0811], ["O", 0.1806, 0.7866, 0.6826], ["N", 0.4113, 0.2897, 0.2362], ["O", 0.1067, 0.5466, 0.9044], ["O", 0.5995, 0.2052, 0.748], ["O", 0.9306, 0.1415, 0.631], ["O", 0.132, 0.1254, 0.5484], ["O", 0.8565, 0.7373, 0.4225], ["O", 0.1307, 0.3103, 0.9284], ["Si", 0.8726, 0.2402, 0.5539], ["O", 0.9212, 0.6702, 0.8514], ["Si", 0.6307, 0.4236, 0.0277], ["Si", 0.9797, 0.9804, 0.2567], ["Si", 0.1578, 0.582, 0.3562], ["O", 0.2994, 0.4591, 0.1936], ["O", 0.547, 0.6214, 0.7488], ["O", 0.3068, 0.0068, 0.9433], ["Si", 0.8166, 0.8691, 0.4021], ["O", 0.9463, 0.2667, 0.4405], ["O", 0.1114, 0.382, 0.5659], ["O", 0.6054, 0.9406, 0.1101], ["O", 0.1071, 0.9228, 0.9027], ["O", 0.5436, 0.4852, 0.1252], ["O", 0.4704, 0.631, 0.5397], ["O", 0.9226, 0.063, 0.9007], ["O", 0.9109, 0.646, 0.2028], ["O", 0.5672, 0.0196, 0.5507], ["Al", 0.2604, 0.3107, 0.2352], ["Si", 0.0603, 0.0488, 0.8902], ["O", 0.1086, 0.0156, 0.303], ["O", 0.386, 0.1011, 0.1302], ["Si", 0.2566, 0.3171, 0.8763], ["N", 0.0027, 0.8558, 0.1924], ["Si", 0.5956, 0.629, 0.8781], ["O", 0.2799, 0.6132, 0.7852], ["Si", 0.2427, 0.1557, 0.4706], ["Al", 0.1444, 0.7958, 0.1831], ["Si", 0.3887, 0.5423, 0.4751], ["Al", 0.451, 0.4356, 0.2387], ["N", 0.7244, 0.0976, 0.9643], ["O", 0.1508, 0.2711, 0.1496], ["O", 0.2903, 0.8062, 0.8741], ["O", 0.0011, 0.4612, 0.1168], ["Al", 0.3839, 0.7823, 0.2897], ["O", 0.4578, 0.4809, 0.3786], ["O", 0.1392, 0.8792, 0.4846], ["Si", 0.9822, 0.5485, 0.8497], ["Si", 0.9851, 0.4506, 0.6112], ["O", 0.0345, 0.6936, 0.0542]]}, "structure_after_r2scan": {"lattice_angstrom": [[11.685, 0.034, -0.128], [0.034, 12.084, 0.187], [-0.128, 0.187, 11.706]], "sites_fractional": [["Al", 0.8905, 0.3998, 0.0409], ["N", 0.305, 0.0353, 0.4275], ["Al", 0.5256, 0.6459, 0.1206], ["O", 0.2503, 0.3191, 0.739], ["O", 0.985, 0.7479, 0.5924], ["O", 0.3837, 0.773, 0.6691], ["O", 0.8982, 0.4544, 0.9039], ["Si", 0.6548, 0.9217, 0.6032], ["O", 0.2793, 0.5986, 0.4206], ["Al", 0.4669, 0.9996, 0.4125], ["O", 0.3047, 0.4363, 0.9111], ["O", 0.9348, 0.5427, 0.5168], ["O", 0.3316, 0.2213, 0.9355], ["N", 0.3954, 0.6606, 0.208], ["Si", 0.4851, 0.1682, 0.2198], ["O", 0.3071, 0.2441, 0.5466], ["O", 0.5127, 0.098, 0.954], ["O", 0.2742, 0.6088, 0.0237], ["O", 0.0174, 0.9545, 0.6466], ["O", 0.6961, 0.718, 0.8601], ["O", 0.0164, 0.5129, 0.7208], ["O", 0.5792, 0.3183, 0.9677], ["O", 0.5955, 0.8044, 0.6298], ["O", 0.0696, 0.67, 0.4119], ["O", 0.6248, 0.7205, 0.1881], ["Al", 0.8723, 0.1197, 0.0348], ["Si", 0.025, 0.588, 0.1462], ["O", 0.9141, 0.0605, 0.1659], ["Al", 0.0731, 0.3301, 0.4138], ["Si", 0.8233, 0.757, 0.8899], ["Si", 0.2831, 0.7508, 0.758], ["O", 0.9228, 0.9539, 0.3816], ["Si", 0.0864, 0.2416, 0.0319], ["O", 0.192, 0.2485, 0.365], ["O", 0.6048, 0.1567, 0.1473], ["O", 0.9438, 0.2551, 0.0393], ["Si", 0.2553, 0.3524, 0.6075], ["Si", 0.2407, 0.8927, 0.9579], ["O", 0.1072, 0.4576, 0.3539], ["O", 0.8391, 0.8747, 0.8285], ["O", 0.8281, 0.7803, 0.0279], ["Si", 0.2857, 0.5892, 0.1587], ["Al", 0.6059, 0.2054, 0.887], ["O", 0.1048, 0.1122, 0.0032], ["Si", 0.9538, 0.6738, 0.4839], ["O", 0.1053, 0.1047, 0.7704], ["N", 0.4923, 0.8739, 0.3361], ["O", 0.7533, 0.3954, 0.0892], ["Si", 0.0475, 0.0838, 0.6443], ["O", 0.647, 0.5165, 0.9269], ["Al", 0.6109, 0.854, 0.231], ["O", 0.5155, 0.114, 0.3416], ["O", 0.7365, 0.2076, 0.5409], ["O", 0.8877, 0.3575, 0.6237], ["Al", 0.7893, 0.0061, 0.8405], ["Si", 0.0791, 0.8439, 0.605], ["Si", 0.2384, 0.5544, 0.906], ["Si", 0.925, 0.7572, 0.1234], ["Si", 0.6181, 0.06, 0.0551], ["Si", 0.2014, 0.944, 0.3829], ["N", 0.1554, 0.6282, 0.2179], ["O", 0.335, 0.4553, 0.5753], ["Si", 0.5008, 0.706, 0.6465], ["Si", 0.3786, 0.1083, 0.9979], ["Al", 0.6418, 0.1349, 0.627], ["O", 0.505, 0.6709, 0.9743], ["O", 0.7601, 0.9047, 0.5222], ["O", 0.7031, 0.0074, 0.706], ["O", 0.7386, 0.8924, 0.2924], ["O", 0.243, 0.8368, 0.3052], ["O", 0.2373, 0.8423, 0.0838], ["O", 0.1673, 0.7972, 0.7005], ["N", 0.4202, 0.2893, 0.2314], ["O", 0.1023, 0.5469, 0.9104], ["O", 0.5969, 0.2032, 0.7428], ["O", 0.9284, 0.1491, 0.632], ["O", 0.1278, 0.1248, 0.5408], ["O", 0.8514, 0.7389, 0.4177], ["O", 0.1241, 0.3097, 0.918], ["Si", 0.8674, 0.2451, 0.5495], ["O", 0.9159, 0.667, 0.8475], ["Si", 0.6314, 0.4245, 0.0289], ["Si", 0.9792, 0.9751, 0.2556], ["Si", 0.1549, 0.5815, 0.3608], ["O", 0.3018, 0.459, 0.2021], ["O", 0.535, 0.6248, 0.7531], ["O", 0.3096, 0.0078, 0.9483], ["Si", 0.8153, 0.8707, 0.4021], ["O", 0.9414, 0.2711, 0.4352], ["O", 0.1113, 0.3801, 0.565], ["O", 0.6012, 0.9393, 0.1027], ["O", 0.1111, 0.9222, 0.9076], ["O", 0.547, 0.4853, 0.1285], ["O", 0.4743, 0.6299, 0.5369], ["O", 0.9252, 0.0623, 0.8986], ["O", 0.9115, 0.6424, 0.2046], ["O", 0.5633, 0.0184, 0.5497], ["Al", 0.267, 0.31, 0.2311], ["Si", 0.0651, 0.0468, 0.8898], ["O", 0.1099, 0.0119, 0.2987], ["O", 0.3901, 0.101, 0.135], ["Si", 0.2549, 0.3189, 0.876], ["N", 0.0007, 0.853, 0.1918], ["Si", 0.5926, 0.6332, 0.881], ["O", 0.2749, 0.6203, 0.791], ["Si", 0.2419, 0.1544, 0.4669], ["Al", 0.1451, 0.7931, 0.1844], ["Si", 0.3945, 0.5369, 0.4778], ["Al", 0.4577, 0.4317, 0.2438], ["N", 0.7262, 0.0981, 0.9608], ["O", 0.1577, 0.2727, 0.1413], ["O", 0.3062, 0.8137, 0.8738], ["O", 0.0026, 0.4631, 0.1176], ["Al", 0.3867, 0.7832, 0.2893], ["O", 0.4645, 0.4743, 0.3845], ["O", 0.1451, 0.8787, 0.4902], ["Si", 0.9777, 0.5465, 0.8483], ["Si", 0.9833, 0.4503, 0.6092], ["O", 0.034, 0.6956, 0.0546]]}, "run_times": ["r²SCAN and HSE06 on the channel's crystal in our DFT code (8 atoms): 8 s on 16 vCPUs (Intel Xeon).", "melt, quench and vibrations of the glass with PET-MAD, 6 runs (119 atoms): 1,341 to 2,160 s each on 4 vCPUs (AMD EPYC, Intel Xeon).", "r²SCAN relaxation of the glass in our DFT code, 6 runs (119 atoms): 107 to 405 s each on 16 vCPUs (AMD EPYC, Intel Xeon).", "levels of the glass in our DFT code, once with HSE06 and twice with dielectric-dependent PBE0, 6 runs (119 atoms): 224 to 442 s each on 16 vCPUs (AMD EPYC, Intel Xeon).", "melt and quench of the insulator on the channel with PET-MAD, 10 runs (290 atoms): 840 to 3,202 s each on 16 vCPUs (AMD EPYC, Intel Xeon).", "r²SCAN relaxation of the stack in our DFT code, 10 runs (386 atoms): 138 to 416 s each on 16 vCPUs (AMD EPYC, Intel Xeon)."]}